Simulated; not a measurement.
{"formula": "K2SrIn7", "space_group": "Cmcm", "property": "surface energy and work function", "of": {"face": "(0 1 0)", "termination": "K2Sr, with 2 In at 0.23 Å beneath it as cut"}, "method": {"name": "r²SCAN on a slab", "program": "dft", "known_error": "In our r²SCAN tests, work functions were 0.2 eV too low on average and up to 0.7 (37 faces of 16 crystals), and five elements' mean surface energies within 21% of measurement; compounds' are untested."}, "notes": ["The surface stress is rough: in our test on one face of a metal, it went from 0.8 to 1.9 N/m with the mesh and the thickness.", "The cut breaks 11.9 K–In (3.61 to 3.95 Å), 10.0 Sr–In (3.58 to 3.80 Å), 4.0 In–In (2.99 Å) and 4.0 K–K (3.92 Å) bonds per nm², for the two new faces together.", "The slab is bare and stoichiometric. A learned potential (PET-OMat) chose its cut and starting positions, from which r²SCAN relaxed it. A reconstruction may have been missed, and no other thickness was tried."], "structure": {"cell": {"a": 5.059, "b": 12.024, "c": 19.86}, "sites": [["K", "8f", 0, 0.1605, 0.0522], ["Sr", "4c", 0, 0.3414, 0.25], ["In", "4c", 0, 0.044, 0.25], ["In", "8f", 0, 0.1221, 0.6299], ["In", "8f", 0, 0.3593, 0.6751], ["In", "8f", 0, 0.4588, 0.0721]], "relaxed_in": "r²SCAN", "starting_structure": "a calculated one from the Materials Project", "slab": {"atoms": 40, "thickness_A": 12.0, "surface_cell": {"a": 5.06, "b": 19.86, "gamma": 90.0}}}, "values": {"surface_energy_J_per_m2": 0.43, "work_function_eV": 2.83, "tensile_surface_stress_averaged_over_directions_N_per_m": 0.4, "outer_atoms_move_out_from_slab_middle_A": {"Sr": -0.17, "K": 0.29}}, "ground_state": {"method": "r²SCAN", "program": "dft", "energy_above_hull_meV_per_atom": 0, "magnetic_order": "none"}, "run_times": {"this_property": ["The learned potential PET-OMat, first guess at the structure, which DFT may not use (20 atoms): 8 s on 4 vCPUs (Intel Xeon).", "The learned potential PET-OMat, screening and relaxations of candidate slabs, 3 runs (at most 112 atoms): from 48 s (1 face) to 3.9 min (15 faces) on 16 vCPUs (Intel Xeon), summing to 5.5 min.", "r²SCAN relaxation in a fixed cell, 3 runs (cell with vacuum): from 30 s (20 atoms, 64 k-points, 4 steps) to 1.9 min (100 atoms, 6 k-points, 6 steps) on 16 vCPUs (AMD EPYC), summing to 3.5 min.", "r²SCAN single point, 6 runs: from 21 s (20 atoms, 121 k-points, cell with vacuum) to 1.9 min (100 atoms, 15 k-points, cell with vacuum) on 16 vCPUs, summing to 5.9 min.", "Together these used 4.0 vCPU-hours.", "These runs were for 3 cuts of its faces together."]}}